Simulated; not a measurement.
{"title": "Co-reactant's ligand exchange, on α-cristobalite SiO₂(101) with 4.9 single silanols per nm²: first InMe₂(dmp) binds at O–H and loses Me as CH₄; and in this step NH₃ replaces the grafted group's Me with NH₂, releasing CH₄", "sort": "co-reactant's ligand exchange", "process": "Steps of this sort occur in a co-reactant's half-cycle of atomic layer deposition. These molecules and this surface are one of many combinations that were calculated for comparison, and need not be a working process.", "equation": "O–InMe(dmp)* + NH₃ → O–In(NH₂)(dmp)* + CH₄", "notation": "A star marks what is bound to the surface. The atoms before a grafted atom count the surface's hydrogens that its ligands have taken, and it may be bonded to more. Me is methyl and dmp is 3-dimethylaminopropyl.", "surface": "α-cristobalite SiO₂(101) with 4.9 single silanols per nm², carrying the product of O–H* + InMe₂(dmp) → O–InMe(dmp)* + CH₄. Its In atom is bonded to one O of the face's own", "molecules": ["InMe₂(dmp), (3-dimethylaminopropyl)dimethylindium (DADI)", "NH₃, ammonia", "CH₄, methane"], "series": [{"series": "on α-cristobalite SiO₂(101) with 4.9 single silanols per nm²: first a precursor of In binds at O–H and loses Me as CH₄; and in this step NH₃ replaces the grafted group's Me with NH₂, releasing CH₄", "what_changes": "the rest of the precursor", "here": "InMe₂(dmp)"}, {"series": "on α-cristobalite SiO₂(101) with 4.9 single silanols per nm²: first InMe₂(dmp) binds at O–H and loses Me as CH₄; and in this step HY replaces the grafted group's Me with Y, releasing CH₄", "what_changes": "the molecule HY", "here": "NH₃"}], "method": {"slab": "The slab was cut from the bulk crystal, with two sheets of tetrahedra. Its lowest layers are held at the bulk's places, and their cut bonds are capped with H. Its top was annealed with the learned potential PET-MAD-S 1.6, and r²SCAN+rVV10 then chose among several forms. The cell has r²SCAN+rVV10's own lattice constants. For this record DFT relaxed all but the 40 held atoms of the slab's 134 (InSi₃₂C₆H₃₀NO₆₄), in a periodic cell of 12.86 by 12.86 Å at 99° (1.63 nm²) that is 25 Å high. Any DFT that went into making the slab beforehand, as for its lattice constants, was done in our DFT code, another plane-wave PAW code.", "dft": "Plane-wave PAW DFT in VASP 6.6.1, with a cutoff of 500 eV, the Γ point alone, Gaussian smearing of 0.01 eV and a dipole correction. Each gas is one molecule in a box, at the same cutoff. The PAW datasets are VASP's C_GW_new, H_GW, In_d, N_GW_new, O_GW_new and Si, whose projectors are applied in real space on slabs. Structures were converged on r²SCAN+rVV10's own forces, to 0.03 eV/Å unless a doubt says otherwise, by our optimiser, in which a learned potential only chooses the next point. Each energy is then a single point from a fresh start, with its total moment held at a whole number. Where a closed shell on a slab had orbitals that polarise easily, or a narrow gap, a start with opposed moments was tried too, and a triplet if that won, if the gap was narrow or, in r²SCAN+rVV10, if one atom had filled and empty levels close together. A molecule with a small gap was tried at other total moments. Other methods began from r²SCAN+rVV10's moments, and on a slab kept an open shell's total. The lowest state is given, and that search can miss a lower one. The values in HSE06-D3(BJ), rev-vdW-DF2 and RPBE are such single points on r²SCAN+rVV10's structures, and not those methods' own minima or saddles. RPBE has no dispersion term, so can put a state that dispersion binds, as it does a large adsorbed molecule, far too high. Short launches in RPBE start each run, seed its spins, and print the charges of r²SCAN+rVV10's orbitals, which they then hold still. Their energies and forces, of which VASP can warn, aren't used.", "search": "Paths were searched with the potential PET-MAD (PET-MAD-S 1.6, learned from r²SCAN without spin), with D3(BJ) added. From 3 choices of reacting atoms it relaxed 192 poses with the bonds half made, tried to climb from 22 of them to saddles, and drove the bonds from 20 other starts, and found 40 paths, repeats included. The choices were of these sorts: at the grafted In, with the molecule's hydrogen going straight to the Me; at the grafted In, with the molecule's proton passed on by an OH bonded to one Si. A second learned potential made 131 further searches for saddles and relaxed 200 poses of the adsorbed gas. 6 of the lowest paths were then tried in DFT. The record gives one that runs downhill from the gas if there is one, and otherwise the lowest, preferring those without side reactions. Each saddle has a negative curvature in DFT, and was followed down on both sides. A lower path, or another reaction altogether, may exist. Any barrier between the gas and the path's start wasn't searched for in DFT.", "clusters": "A value “on a cluster” is the slab's in HSE06-D3(BJ), plus the named method's less HSE06-D3(BJ)'s on C6H27InN2O3Si2, which is cut from each structure around the reacting atoms, with H on its 7 cut bonds. A gas is its own cluster. Those runs are PySCF's, all-electron and scalar-relativistic (X2C), with density fitting and no counterpoise correction. The functionals are in x2c-TZVPPall with added diffuse functions, and the VV10 and rVV10 terms are evaluated on densities that were converged without them. Whatever the cluster leaves out, such as most of a molecule's binding by dispersion, stays the hybrid's. As a test of the cut, the change from r²SCAN+rVV10 to HSE06-D3(BJ) in the barrier differs by 0.01 eV between cluster and slab, or 1% of that value. In six other cases, ωB97M-V's values on a cluster lay a mean 0.07 eV (6%) from its values on the whole slab in our DFT code, mostly binding more, and 0.19 eV (25%) for one adsorption.", "zero_point_terms": "They are harmonic, from the vibrations of 17 atoms at and around the reacting bonds, with all the others held. Each is for r²SCAN+rVV10's own states, and needn't suit a method whose value is between others. DFT's are from central differences of 0.03 Å, which soften the turning of an X–H, so that a free H₂'s or HF's reads up to about 200i cm⁻¹. "}, "known_errors": ["This sort of step missed our check against measurements. Against 4 measured apparent activation energies, of silanes with silica's OH and of water with Al–CH₃, with zero-point terms added, r²SCAN+rVV10 was off by 0.27 eV on average (31% of their mean size), and too low in 2. On the same structures the error was 0.26 eV (30%) in HSE06-D3(BJ), 0.28 eV (33%) in rev-vdW-DF2, 0.48 eV (56%) in RPBE. Of 5 differences over 0.3 eV between those cases, r²SCAN+rVV10 had the right sign in 3, and was off by 0.45 eV (55%) on average. One reference was measured in supercritical CO₂, and one is our slope through two measured rates. No barrier of a metal precursor, or on a nitride, was checked. As a rough test of energies, one molecule's ligand exchanges in r²SCAN+rVV10 released this share of a whole cycle's measured heat, which includes the film's condensation: 72% for Al₂O₃. These checks, and any counts of repeated searches, are from calculations in our DFT code, another code. On our DFT code's structures for 81 cases, VASP's barriers and energies differed from that code's by a mean 0.016 eV in r²SCAN+rVV10 (1.4% of their mean size), by 0.009 eV or less in HSE06-D3(BJ) and RPBE (under 1%), and by 0.031 eV in rev-vdW-DF2 (3%). In the 38 quickest of 64 cases that were repeated whole, r²SCAN+rVV10's values differed by a median 0.013 eV (1%). But three of those searches ended with another path or site, and had values up to fourfold, or 1.5 eV, apart.", "In 97 random steps of this kind, searched with one potential, a second search with twice the tries found a path more than 0.1 eV lower, or one with no barrier, in 16, where barriers averaged 0.9 eV. Three slower ones hadn't ended, and neither search can find a mechanism that wasn't among its routes.", "In our DFT code, a finer k-mesh moved barriers and reaction energies by under 0.01 eV on average (under 1%), and by 0.17 eV at most.", "Energies are electronic ones, extrapolated to no smearing, with no zero-point, thermal or entropy terms and no spin–orbit coupling. They hold for this slab and coverage, and the slab's size wasn't varied for this case."], "doubts": ["Some of these results are doubtful; see the notes after them."], "reacting_bonds": {"site_and_mechanism": "at the grafted In, with the molecule's proton passed on by an OH bonded to one Si", "bonds_to_form": ["In112–N135", "H136–O105", "H109–C113"], "bonds_to_break": ["N135–H136", "O105–H109", "In112–C113"]}, "outcome": "Two saddles were found on the path.", "values": [{"quantity": "barrier", "definition": "The energy of saddle 2 less that of the adsorbed complex. It's the path's largest rise from a minimum to a later saddle. The path itself starts 0.53 eV above the latter, and no barrier between those two was calculated.", "eV": {"r²SCAN+rVV10": 1.27, "HSE06-D3(BJ)": 1.38, "rev-vdW-DF2": 1.3, "RPBE": 1.32, "ωB97M-V on a cluster": 1.41}, "agreement": "The slab's 3 methods with dispersion span 0.11 eV, or 9% of r²SCAN+rVV10's value.", "zero_point_term_to_add_eV": {"r²SCAN+rVV10": -0.12}}, {"quantity": "saddle's energy from the gas", "definition": "The energy of saddle 2 less that of the reactants apart. It's negative where the saddle lies below the gas's level.", "eV": {"r²SCAN+rVV10": 0.55, "HSE06-D3(BJ)": 0.67, "rev-vdW-DF2": 0.65, "RPBE": 1.0, "ωB97M-V on a cluster": 0.76}, "agreement": "The slab's 3 methods with dispersion agree on the sign, and span 0.12 eV, or 22% of r²SCAN+rVV10's value. RPBE, without dispersion, has the same sign as r²SCAN+rVV10.", "zero_point_term_to_add_eV": {"r²SCAN+rVV10": -0.01}}, {"quantity": "reverse barrier", "definition": "The energy of saddle 2 less that of the path's end. It's the largest such rise on the way back from the path's end.", "eV": null, "withheld_because": ["The path's end isn't the equation's product, since N135–H136 formed, and H136–O105 parted again as it relaxed."]}, {"quantity": "adsorption energy", "definition": "The energy of the adsorbed complex less that of the reactants apart. It's negative where the gas binds, before it reacts. Only places near the reacting sites were searched.", "eV": {"r²SCAN+rVV10": -0.73, "HSE06-D3(BJ)": -0.71, "rev-vdW-DF2": -0.66, "RPBE": -0.32, "ωB97M-V on a cluster": -0.65}, "agreement": "The slab's 3 methods with dispersion agree on the sign, and span 0.07 eV, or 10% of r²SCAN+rVV10's value. RPBE, without dispersion, has the same sign as r²SCAN+rVV10.", "zero_point_term_to_add_eV": {"r²SCAN+rVV10": 0.1}}, {"quantity": "reaction energy", "definition": "The energy of the products apart less that of the reactants apart. It's negative where the step releases energy. The surface after was relaxed from this path's end, and may not be in its lowest form.", "eV": null, "withheld_because": ["The surface after the step isn't the equation's product, since N135–H136 formed, and H136–O105 parted again as it relaxed."]}, {"quantity": "reaction energy to the lowest product found", "definition": "The same equation's energy, to the lowest product of a separate search over sites and conformers, which a learned potential proposed and DFT relaxed. No path to that product was calculated. This case's series take this value. Its route or site, before it relaxed: at the grafted In, with the molecule's hydrogen going straight to the Me. In it In112 is bonded to O98, N135, C117, N120 and O104; N135 is bonded to H138, H137 and In112.", "eV": {"r²SCAN+rVV10": -0.66, "HSE06-D3(BJ)": -0.58, "rev-vdW-DF2": -0.6, "RPBE": -0.71}, "agreement": "The slab's 3 methods with dispersion agree on the sign, and span 0.08 eV, or 12% of r²SCAN+rVV10's value. RPBE, without dispersion, has the same sign as r²SCAN+rVV10."}, {"quantity": "reaction energy before anything leaves", "definition": "The energy of the path's end less that of the reactants apart.", "eV": null, "withheld_because": ["The path's end isn't the equation's product, since N135–H136 formed, and H136–O105 parted again as it relaxed."]}, {"quantity": "desorption energy of what leaves", "definition": "The energy of the products apart less that of the path's end. It includes the surface's relaxation afterwards, and no barrier to it was searched for.", "eV": null, "withheld_because": ["The surface after the step isn't the equation's product, since N135–H136 formed, and H136–O105 parted again as it relaxed.", "The path's end isn't the equation's product, since N135–H136 formed, and H136–O105 parted again as it relaxed."]}], "rate_constants": {"about": "log₁₀ of rates in s⁻¹ over one saddle at one site, by harmonic transition-state theory. Each takes its method's energies, and r²SCAN+rVV10's quantum vibrations of the atoms that the zero-point terms cover, with those under 50 cm⁻¹ raised to that. The spread is that of the methods with dispersion. It isn't the whole error, since tunnelling, other paths, anharmonic motion and the other atoms' entropy are left out. None is given where a barrier is too low for the theory, or from a molecule that the method binds by under 3kT. They haven't been checked against measurements, and aren't rates of growth or etching.", "tables": [{"of": "From the gas over saddle 2. It's for a free site and an ideal gas at 1 Torr, and holds while adsorbed molecules mostly desorb again. None is given where they would mostly fill the site.", "rates": [{"celsius": 100, "log10_per_second": {"r²SCAN+rVV10": -5.1, "HSE06-D3(BJ)": -6.8, "rev-vdW-DF2": -6.4, "RPBE": -11.2, "ωB97M-V on a cluster": -8.0}, "spread_in_decades": 2.9}, {"celsius": 200, "log10_per_second": {"r²SCAN+rVV10": -3.6, "HSE06-D3(BJ)": -4.9, "rev-vdW-DF2": -4.7, "RPBE": -8.5, "ωB97M-V on a cluster": -5.9}, "spread_in_decades": 2.3}, {"celsius": 300, "log10_per_second": {"r²SCAN+rVV10": -2.6, "HSE06-D3(BJ)": -3.7, "rev-vdW-DF2": -3.5, "RPBE": -6.6, "ωB97M-V on a cluster": -4.5}, "spread_in_decades": 1.9}, {"celsius": 400, "log10_per_second": {"r²SCAN+rVV10": -1.9, "HSE06-D3(BJ)": -2.9, "rev-vdW-DF2": -2.7, "RPBE": -5.3, "ωB97M-V on a cluster": -3.5}, "spread_in_decades": 1.6}]}, {"of": "From the adsorbed complex over saddle 2. The molecule can desorb instead, so this doesn't rank gases by how readily they react.", "rates": [{"celsius": 100, "log10_per_second": {"r²SCAN+rVV10": -3.6, "HSE06-D3(BJ)": -4.9, "rev-vdW-DF2": -3.9, "RPBE": -4.2, "ωB97M-V on a cluster": -5.4}, "spread_in_decades": 1.8}, {"celsius": 200, "log10_per_second": {"r²SCAN+rVV10": -0.3, "HSE06-D3(BJ)": -1.3, "rev-vdW-DF2": -0.5, "RPBE": -0.8, "ωB97M-V on a cluster": -1.7}, "spread_in_decades": 1.4}, {"celsius": 300, "log10_per_second": {"r²SCAN+rVV10": 1.9, "HSE06-D3(BJ)": 1.0, "rev-vdW-DF2": 1.7, "RPBE": 1.5, "ωB97M-V on a cluster": 0.7}, "spread_in_decades": 1.2}, {"celsius": 400, "log10_per_second": {"r²SCAN+rVV10": 3.4, "HSE06-D3(BJ)": 2.6, "rev-vdW-DF2": 3.2, "RPBE": 3.0, "ωB97M-V on a cluster": 2.4}, "spread_in_decades": 1.0}]}]}, "notes": ["HSE06-D3(BJ)'s exact exchange is on VASP's coarser grid (PRECFOCK = Fast). "], "states": {"about": "All of these are r²SCAN+rVV10's, unless a key names another method. An atom's number is its place in the cell, and a bonded neighbour is any atom within about 1.3 times the sum of the covalent radii, which at a saddle can be a mere contact. Energies count from the surface before the step, with any arriving gas far away. An imaginary wavenumber is from DFT's curvature along a direction that the optimiser's model gave, so its size is roughly a lower limit. Stiff vibrations are the harmonic ones above 1300 cm⁻¹, of the atoms around the reacting bonds alone. A slab's gap and edges are those of the whole thin slab at its k-points, surface states and underside included, so they aren't the material's own. Where a molecule has no bound empty level, its LUMO is a state of its box. The dipole is the whole cell's, and is positive where its positive end is on top. Bader's charges are from VASP's smooth valence density, in basins that critic2 found, and in tests lay up to 0.23 e from those of our DFT code (about 6% of Si's, and 10% of H's). ", "in_order": [{"state": "the surface before the step", "is": "a minimum", "lengths_Å": {"H109–C113": 2.94, "O105–H109": 0.98, "In112–C113": 2.14}, "bonded_neighbours_Å": {"O105": "H109 0.98, Si82 1.63", "H109": "O105 0.98", "In112": "O98 2.13, C113 2.14, C117 2.17, N120 2.41", "C113": "H116 1.09, H114 1.09, H115 1.09, In112 2.14"}, "bader_charges_e": {"O105": -1.5, "H109": 0.7, "In112": 1.39, "C113": -0.35}, "gap_eV": {"r²SCAN+rVV10": 4.76, "HSE06-D3(BJ)": 5.44}, "band_edges_from_the_vacuum_eV": {"r²SCAN+rVV10": {"highest_filled": -5.78, "lowest_empty": -1.01}, "HSE06-D3(BJ)": {"highest_filled": -6.3, "lowest_empty": -0.86}}, "dipole_e_Å": 0.52}, {"state": "the arriving gas", "is": "a molecule of NH₃", "lengths_Å": {"N135–H136": 1.01}, "stiff_vibrations_per_cm": [1663, 1665, 3449, 3570, 3574], "bonded_neighbours_Å": {"N135": "H137 1.01, H136 1.01, H138 1.01", "H136": "N135 1.01"}, "bader_charges_e": {"N135": -1.23, "H136": 0.41}, "homo_lumo_gap_eV": {"r²SCAN+rVV10": 6.21, "HSE06-D3(BJ)": 6.75}}, {"state": "the adsorbed complex", "is": "a minimum off the path, the lowest that was found with the gas whole, which may lie at another site", "energy_eV": -0.73, "lengths_Å": {"N135–H136": 1.02, "N135–H108": 1.58, "N135–O104": 2.62}, "bonded_neighbours_Å": {"O104": "H108 1.04, Si81 1.62, In112 2.57", "H108": "O104 1.04", "N135": "H137 1.01, H136 1.02, H138 1.02", "H136": "N135 1.02"}, "bader_charges_e": {"O104": -1.51, "H108": 0.66, "N135": -1.31, "H136": 0.46, "sum over the atoms from the gas": 0.09}, "gap_eV": {"r²SCAN+rVV10": 4.91, "HSE06-D3(BJ)": 5.42}, "dipole_e_Å": 0.82}, {"state": "the path's start", "is": "a minimum", "energy_eV": -0.2, "lengths_Å": {"In112–N135": 2.47, "H136–O105": 3.29, "H109–C113": 3.31, "N135–H136": 1.02, "O105–H109": 0.98, "In112–C113": 2.17}}, {"state": "saddle 1", "is": "a saddle", "energy_eV": -0.02, "lengths_Å": {"In112–N135": 2.48, "H136–O105": 2.99, "H109–C113": 2.29, "N135–H136": 1.02, "O105–H109": 0.97, "In112–C113": 2.2}, "angles_deg": {"H136–N135–In112": 91, "C113–In112–N135": 87, "N135–H136–O105": 104, "H109–O105–H136": 70, "O105–H109–C113": 152, "In112–C113–H109": 90}, "bonded_neighbours_Å": {"O105": "H109 0.97, Si82 1.63", "H109": "O105 0.97", "In112": "O98 2.10, C117 2.19, C113 2.20, N135 2.48", "C113": "H115 1.09, H116 1.09, H114 1.10, In112 2.20", "N135": "H137 1.01, H138 1.01, H136 1.02, In112 2.48", "H136": "N135 1.02"}, "bader_charges_e": {"O105": -1.48, "H109": 0.67, "In112": 1.47, "C113": -0.25, "N135": -1.31, "H136": 0.49}, "gap_eV": {"r²SCAN+rVV10": 3.94, "HSE06-D3(BJ)": 4.58}, "dipole_e_Å": 0.53}, {"state": "intermediate 1", "is": "a minimum", "energy_eV": -0.26, "lengths_Å": {"In112–N135": 2.38, "H136–O105": 3.56, "H109–C113": 2.3, "N135–H136": 1.02, "O105–H109": 0.97, "In112–C113": 2.17}, "other_bonds_since_the_reactants": "In112–N120 parted"}, {"state": "saddle 2", "is": "a saddle", "energy_eV": 0.55, "lengths_Å": {"In112–N135": 2.28, "H136–O105": 1.83, "H109–C113": 1.41, "N135–H136": 1.03, "O105–H109": 1.24, "In112–C113": 2.42}, "angles_deg": {"H136–N135–In112": 101, "C113–In112–N135": 92, "N135–H136–O105": 150, "H109–O105–H136": 80, "O105–H109–C113": 164, "In112–C113–H109": 76}, "imaginary_wavenumber_per_cm": 1093, "bonded_neighbours_Å": {"O105": "H109 1.24, Si82 1.60", "H109": "O105 1.24", "In112": "O98 2.02, C117 2.17, C113 2.42, N135 2.28, N120 2.63", "C113": "H115 1.10, H116 1.10, H114 1.10, In112 2.42", "N135": "H138 1.01, H137 1.02, H136 1.03, In112 2.28", "H136": "N135 1.03"}, "bader_charges_e": {"O105": -1.49, "H109": 0.47, "In112": 1.58, "C113": -0.4, "N135": -1.31, "H136": 0.53}, "gap_eV": {"r²SCAN+rVV10": 4.51, "HSE06-D3(BJ)": 5.06}, "dipole_e_Å": 0.93}, {"state": "the path's end", "is": "a minimum", "lengths_Å": {"In112–N135": 2.17, "H136–O105": 1.4, "H109–C113": 1.09, "N135–H136": 1.14, "O105–H109": 4.72, "In112–C113": 4.82}, "bonded_neighbours_Å": {"O105": "Si82 1.58", "H109": "C113 1.09", "In112": "O98 2.01, O104 2.53, C117 2.16, N135 2.17, N120 2.40", "C113": "H114 1.09, H115 1.09, H116 1.09, H109 1.09", "N135": "H137 1.02, H138 1.02, H136 1.14, In112 2.17", "H136": "N135 1.14"}, "bader_charges_e": {"O105": -1.52, "H109": -0.05, "In112": 1.61, "C113": 0.04, "N135": -1.36, "H136": 0.57}, "gap_eV": {"r²SCAN+rVV10": 5.01, "HSE06-D3(BJ)": 5.72}, "dipole_e_Å": 1.09}, {"state": "the surface after the step", "is": "a minimum", "lengths_Å": {"In112–N135": 2.17, "H136–O105": 1.4, "N135–H136": 1.14}, "bonded_neighbours_Å": {"O105": "Si82 1.58", "In112": "O98 2.01, O104 2.51, C117 2.16, N135 2.17, N120 2.40", "N135": "H137 1.02, H138 1.02, H136 1.14, In112 2.17", "H136": "N135 1.14"}, "bader_charges_e": {"O105": -1.52, "In112": 1.62, "N135": -1.34, "H136": 0.58}, "gap_eV": {"r²SCAN+rVV10": 5.01, "HSE06-D3(BJ)": 5.71}, "band_edges_from_the_vacuum_eV": {"r²SCAN+rVV10": {"highest_filled": -5.81, "lowest_empty": -0.8}, "HSE06-D3(BJ)": {"highest_filled": -6.45, "lowest_empty": -0.74}}, "dipole_e_Å": 1.08}, {"state": "the leaving gas", "is": "a molecule of CH₄", "lengths_Å": {"H109–C113": 1.09}, "bonded_neighbours_Å": {"H109": "C113 1.09", "C113": "H116 1.09, H114 1.09, H109 1.09, H115 1.09"}, "bader_charges_e": {"H109": 0.01, "C113": 0.01}, "homo_lumo_gap_eV": {"r²SCAN+rVV10": 9.67, "HSE06-D3(BJ)": 10.15}}]}, "structures": {"about": "Positions in Å of the reacting groups and the atoms that hold them, with the vacuum along +z. The slab is periodic in its plane, so two bonded atoms may be printed a cell apart. The minima and saddles are r²SCAN+rVV10's.", "the path's start": "Si82 3.34 2.65 12.72; O98 3.28 -1.15 13.77; O104 7.00 -1.04 14.29; O105 2.98 1.82 14.08; H109 3.21 0.87 14.05; In112 3.11 -1.77 15.84; C113 2.77 -0.09 17.18; H114 3.69 0.21 17.68; H115 2.38 0.77 16.63; H116 2.04 -0.36 17.96; C117 4.86 -3.09 15.93; N120 2.07 -3.98 16.49; N135 0.74 -1.40 15.26; H136 0.79 -0.53 14.75; H137 0.19 -2.04 14.68; H138 0.20 -1.22 16.10", "saddle 1": "Si82 3.36 2.72 12.76; O98 3.28 -1.34 13.80; O104 6.93 -1.15 14.25; O105 2.96 2.08 14.21; H109 3.56 1.45 14.62; In112 3.81 -1.48 15.82; C113 4.53 0.49 16.46; H114 5.20 0.90 15.70; H115 3.77 1.23 16.72; H116 5.16 0.34 17.35; C117 5.08 -3.22 16.23; N120 2.10 -3.56 16.29; N135 1.53 -0.52 15.85; H136 1.52 -0.47 14.83; H137 0.66 -0.96 16.13; H138 1.51 0.43 16.20", "saddle 2": "Si82 3.33 2.70 12.82; O98 3.26 -1.31 13.77; O104 6.89 -1.24 14.16; O105 3.03 2.02 14.24; H109 3.96 1.45 14.83; In112 3.86 -0.89 15.66; C113 5.10 1.19 15.62; H114 5.49 2.04 15.06; H115 4.96 1.53 16.66; H116 5.93 0.48 15.60; C117 5.15 -1.98 17.01; N120 2.37 -2.95 16.34; N135 1.89 0.22 15.99; H136 2.08 1.09 15.49; H137 1.17 -0.27 15.47; H138 1.54 0.42 16.92", "the path's end": "Si82 3.26 2.77 12.83; O98 3.40 -1.40 13.80; O104 6.77 -1.17 14.13; O105 2.86 2.09 14.20; H109 7.50 2.63 14.83; In112 4.58 -1.11 15.40; C113 8.10 2.17 15.62; H114 9.16 2.31 15.37; H115 7.88 2.66 16.57; H116 7.89 1.11 15.68; C117 5.16 -2.65 16.80; N120 2.58 -1.06 16.72; N135 4.83 1.04 15.41; H136 3.92 1.51 14.91; H137 4.97 1.46 16.32; H138 5.64 1.32 14.85"}, "notes_on_the_results": {"doubts": ["The path's start lies 0.53 eV above the adsorbed complex. No path up to it was converged, so a higher saddle may lie there. Or a much easier way may start from that complex."]}, "run_times": ["search for the lowest product with the learned potential PET-MAD and D3(BJ), 2 runs (138 to 139 atoms): 764 to 899 s each on 16 vCPUs (AMD EPYC).", "first guesses at the step's saddles with the learned potential PET-MAD and D3(BJ), 2 runs (138 to 139 atoms): 501 to 813 s each on 16 vCPUs (AMD EPYC).", "relaxations with a learned potential, and not DFT, 3 runs (133 to 138 atoms): 46 to 76 s each on one shared H100.", "checks of the proposed structures with the learned potential PET-MAD and D3(BJ), 3 runs (138 to 139 atoms): 47 to 1,056 s each on 8 vCPUs (AMD EPYC).", "search for the step's paths with the learned potential PET-MAD and D3(BJ) (138 atoms): 6,039 s on 16 vCPUs (AMD EPYC).", "searches for saddles and their ends with a learned potential, and not DFT, 3 runs (138 atoms): 16 to 296 s each on one shared H100.", "single points of a molecule or a capped cluster in HSE06-D3(BJ), ωB97M-V, r²SCAN+rVV10, in a triple-zeta basis, in PySCF, 6 runs (36 to 41 atoms): 321 to 583 s each on 16 vCPUs (AMD EPYC, Intel Xeon).", "single points of a molecule or a capped cluster in HSE06-D3(BJ), ωB97M-V, r²SCAN+rVV10, in a triple-zeta basis, in PySCF, 2 runs (4 to 5 atoms): 7 to 11 s each on 8 vCPUs (AMD EPYC, Intel Xeon)."]}